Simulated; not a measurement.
{"title": "Later ligand exchange, on amorphous InGaZnO₄ with 6.9 OH per nm²: first SiH₂(NHtBu)₂ binds at O–H and loses NHtBu as tBuNH₂; and in this step the grafted group loses NHtBu as tBuNH₂ to another O–H", "sort": "later ligand exchange", "process": "Steps of this sort occur in a precursor's half-cycle of atomic layer deposition. These molecules and this surface are one of many combinations that were calculated for comparison, and need not be a working process.", "equation": "O–H* + O–SiH₂(NHtBu)* → (O)₂SiH₂* + tBuNH₂", "notation": "A star marks what is bound to the surface. The atoms before a grafted atom count the surface's hydrogens that its ligands have taken, and it may be bonded to more. NHtBu is tert-butylamido.", "surface": "amorphous InGaZnO₄ with 6.9 OH per nm², carrying the product of O–H* + SiH₂(NHtBu)₂ → O–SiH₂(NHtBu)* + tBuNH₂. Its Si atom is bonded to one O of the face's own", "molecules": ["SiH₂(NHtBu)₂, bis(tert-butylamino)silane (BTBAS)", "tBuNH₂, tert-butylamine"], "series": [{"series": "on several surfaces: first SiH₂(NHtBu)₂ binds at X–H and loses NHtBu as tBuNH₂; and in this step the grafted group loses NHtBu as tBuNH₂ to another X–H", "what_changes": "the surface", "here": "amorphous InGaZnO₄ with 6.9 OH per nm²"}, {"series": "on amorphous InGaZnO₄ with 6.9 OH per nm²: first SiH₂L₂ binds at O–H and loses L as HL; and in this step the grafted group loses L as HL to another O–H", "what_changes": "the ligand L", "here": "NHtBu"}, {"series": "on amorphous InGaZnO₄ with 6.9 OH per nm²: SiH₂(NHtBu)₂ loses one NHtBu after another, the first as it arrives from the gas", "what_changes": "the number of ligands already lost", "here": 1}], "method": {"slab": "The slab was cut from a glass that the learned potential PET-MAD-S 1.6 quenched from the melt, and that r²SCAN+rVV10 relaxed to zero stress. Its lower part is held, and carries three split water molecules. That potential placed the water, and annealed the slab, and r²SCAN+rVV10 then chose among several forms. This is one patch of 1.2 nm² of one glass, whose sites differ from each other and from other patches'. For this record DFT relaxed all but the 49 held atoms of the slab's 122 (Ga₁₂In₁₂Zn₁₂SiC₄H₂₅NO₅₅), in a periodic cell of 10.83 by 10.76 Å at 88° (1.16 nm²) that is 30 Å high.", "dft": "Plane-wave PAW DFT in our DFT code, with a cutoff of 540 eV (around which the plane waves fade out), the Γ point alone, Gaussian smearing of 0.01 eV and a dipole correction. Each gas is one molecule in a box, at the same cutoff. Structures were converged on r²SCAN+rVV10's own forces, to 0.03 eV/Å unless a doubt says otherwise, by our optimiser, in which a learned potential only chooses the next point. Each energy is then a single point with a search for lower electronic states, magnetic ones included. The values in HSE06-D3(BJ), rev-vdW-DF2, RPBE and ωB97M-V are such single points on r²SCAN+rVV10's structures, and not those methods' own minima or saddles. RPBE has no dispersion term, so can put a state that dispersion binds, as it does a large adsorbed molecule, far too high.", "search": "Paths were searched with the potential PET-MAD (PET-MAD-S 1.6, learned from r²SCAN without spin), with D3(BJ) added. From 11 choices of reacting atoms it relaxed 224 poses with the bonds half made, tried to climb from 32 of them to saddles, and drove the bonds from 20 other starts, and found 22 paths, repeats included. The choices were of these sorts: at an OH bonded to one Ga and one In, with that group's own hydrogen; at an OH bonded to one Ga, with that group's own hydrogen; at an OH bonded to two Zn, with that group's own hydrogen; at an OH bonded to two Zn, with the proton of a neighbour, an OH bonded to one Ga; at an OH bonded to one Ga and one In, with the proton of a neighbour, an OH bonded to one Ga and one In; at an OH bonded to one Ga, with the proton of a neighbour, an OH bonded to two Zn; at an O atom bonded to two Ga and one In, with the proton of a neighbour, an OH bonded to one Ga and one In; at an O atom bonded to three Ga, with the proton of a neighbour, an OH bonded to one Ga and one In. A second learned potential made 184 further searches for saddles. 6 of the lowest paths were then tried in DFT. The record gives one that runs downhill from the gas if there is one, and otherwise the lowest, preferring those without side reactions. Each saddle has a negative curvature in DFT, and was followed down on both sides. A lower path, or another reaction altogether, may exist.", "zero_point_terms": "They are harmonic, from the vibrations of 11 atoms at and around the reacting bonds, with all the others held. Each is for r²SCAN+rVV10's own states, and needn't suit a method whose value is between others. None is given for a value whose free molecule isn't wholly among those atoms.", "warnings": "The optimiser's points go through the program's interface for dynamics, which can warn of a trajectory's energy whenever the search jumps to an unrelated structure. A real change of electronic state at a given structure shows against its single point, and is then listed as a doubt."}, "known_errors": ["This sort of step missed our check against measurements. Against 4 measured apparent activation energies, of silanes with silica's OH and of water with Al–CH₃, with zero-point terms added, r²SCAN+rVV10 was off by 0.27 eV on average (31% of their mean size), and too low in 2. On the same structures the error was 0.26 eV (30%) in HSE06-D3(BJ), 0.28 eV (33%) in rev-vdW-DF2, 0.48 eV (56%) in RPBE. Of 5 differences over 0.3 eV between those cases, r²SCAN+rVV10 had the right sign in 3, and was off by 0.45 eV (55%) on average. One reference was measured in supercritical CO₂, and one is our slope through two measured rates. No barrier of a metal precursor, or on a nitride, was checked. As a rough test of energies, one molecule's ligand exchanges in r²SCAN+rVV10 released this share of a whole cycle's measured heat, which includes the film's condensation: 72% for Al₂O₃.", "In 97 random steps of this kind, searched with one potential, a second search with twice the tries found a path more than 0.1 eV lower, or one with no barrier, in 16, where barriers averaged 0.9 eV. Three slower ones hadn't ended, and neither search can find a mechanism that wasn't among its routes.", "On our structures, mostly of non-metals, VASP's single points repeated 133 of r²SCAN+rVV10's barriers to 0.008 eV on average (1% of their mean size), and 159 reaction energies to 0.012 eV (1%). A finer k-mesh moved such values by under 0.01 eV on average (under 1%), and by 0.17 eV at most.", "Energies are electronic ones, extrapolated to no smearing, with no zero-point, thermal or entropy terms and no spin–orbit coupling. They hold for this slab and coverage, and the slab's size wasn't varied for this case."], "doubts": ["Some of these results are doubtful; see the notes after them."], "reacting_bonds": {"site_and_mechanism": "at an OH bonded to one Ga and one In, with that group's own hydrogen", "bonds_to_form": ["H104–N112", "Si105–O76"], "bonds_to_break": ["O76–H104"], "bonds_free_to_break_or_stay": ["Si105–N112"]}, "outcome": "One saddle was found on the path. The path's largest rise is from the surface before the step to the products apart.", "values": [{"quantity": "barrier, for a part of the step", "definition": "The energy of the saddle less that of the surface before the step.", "eV": {"r²SCAN+rVV10": 0.65, "HSE06-D3(BJ)": 0.66, "rev-vdW-DF2": 0.52, "RPBE": 0.58, "ωB97M-V": 0.66}, "agreement": "The slab's 4 methods with dispersion span 0.14 eV, or 22% of r²SCAN+rVV10's value.", "zero_point_term_to_add_eV": {"r²SCAN+rVV10": 0.05}}, {"quantity": "reverse barrier, for a part of the step", "definition": "The energy of the saddle less that of the path's end.", "eV": {"r²SCAN+rVV10": 0.07, "HSE06-D3(BJ)": 0.06, "rev-vdW-DF2": -0.05, "RPBE": -0.04, "ωB97M-V": 0.1}, "agreement": "The slab's 4 methods with dispersion disagree on the sign, and span 0.15 eV. RPBE, without dispersion, has the opposite sign to r²SCAN+rVV10.", "zero_point_term_to_add_eV": {"r²SCAN+rVV10": 0.03}}, {"quantity": "largest rise", "definition": "Each method's own largest rise from one state to a later one, between the reactants and the products, among the states that it calculated. In r²SCAN+rVV10 it's from the surface before the step to the products apart.", "eV": {"r²SCAN+rVV10": 1.3, "HSE06-D3(BJ)": 1.33, "rev-vdW-DF2": 1.17, "RPBE": 0.63, "ωB97M-V": 1.3}, "agreement": "The slab's 4 methods with dispersion span 0.16 eV, or 12% of r²SCAN+rVV10's value."}, {"quantity": "reaction energy", "definition": "The energy of the products apart less that of the surface before the step. It's negative where the step releases energy. The surface after was relaxed from this path's end, and may not be in its lowest form.", "eV": {"r²SCAN+rVV10": 1.3, "HSE06-D3(BJ)": 1.33, "rev-vdW-DF2": 1.17, "RPBE": 0.39, "ωB97M-V": 1.3}, "agreement": "The slab's 4 methods with dispersion agree on the sign, and span 0.16 eV, or 12% of r²SCAN+rVV10's value. RPBE, without dispersion, has the same sign as r²SCAN+rVV10."}, {"quantity": "reaction energy to the lowest product found", "definition": "The same equation's energy, to the lowest product of a separate search over sites and conformers, which a learned potential proposed and DFT relaxed. No path to that product was calculated. This case's series take this value. Its route or site, before it relaxed: at an OH bonded to one Ga, with that group's own hydrogen. In it O97 is bonded to Si105 and Ga83; Si105 is bonded to H107, H106, O97 and O66.", "eV": {"r²SCAN+rVV10": 0.24, "HSE06-D3(BJ)": 0.33, "rev-vdW-DF2": 0.28, "RPBE": -0.49, "ωB97M-V": 0.25}, "agreement": "The slab's 4 methods with dispersion agree on the sign, and span 0.09 eV, or 38% of r²SCAN+rVV10's value. RPBE, without dispersion, has the opposite sign to r²SCAN+rVV10."}, {"quantity": "reaction energy before anything leaves", "definition": "The energy of the path's end less that of the surface before the step.", "eV": {"r²SCAN+rVV10": 0.58, "HSE06-D3(BJ)": 0.6, "rev-vdW-DF2": 0.56, "RPBE": 0.63, "ωB97M-V": 0.56}, "agreement": "The slab's 4 methods with dispersion agree on the sign, and span 0.04 eV, or 7% of r²SCAN+rVV10's value. RPBE, without dispersion, has the same sign as r²SCAN+rVV10.", "zero_point_term_to_add_eV": {"r²SCAN+rVV10": 0.02}}, {"quantity": "desorption energy of what leaves", "definition": "The energy of the products apart less that of the path's end. It includes the surface's relaxation afterwards, and no barrier to it was searched for.", "eV": {"r²SCAN+rVV10": 0.72, "HSE06-D3(BJ)": 0.73, "rev-vdW-DF2": 0.61, "RPBE": -0.23, "ωB97M-V": 0.74}, "agreement": "The slab's 4 methods with dispersion agree on the sign, and span 0.13 eV, or 18% of r²SCAN+rVV10's value. RPBE, without dispersion, has the opposite sign to r²SCAN+rVV10."}], "notes": ["Where two minima follow each other on the path, the saddle between them wasn't located. They can differ in conformation or in bonding.", "No rate is given, since the barrier or the vibrations that were calculated don't support one."], "states": {"about": "All of these are r²SCAN+rVV10's, unless a key names another method. An atom's number is its place in the cell, and a bonded neighbour is any atom within about 1.3 times the sum of the covalent radii, which at a saddle can be a mere contact. Energies count from the surface before the step, with any arriving gas far away. An imaginary wavenumber is from DFT's curvature along a direction that the optimiser's model gave, so its size is a lower limit. Stiff vibrations are the harmonic ones above 1300 cm⁻¹, of the atoms around the reacting bonds alone. A slab's gap and edges are those of the whole thin slab at its k-points, surface states and underside included, so they aren't the material's own. Where a molecule has no bound empty level, its LUMO is a state of its box. The dipole is the whole cell's, and is positive where its positive end is on top.", "in_order": [{"state": "the surface before the step", "is": "a minimum", "energy_eV": 0.0, "lengths_Å": {"H104–N112": 1.89, "Si105–O76": 3.56, "O76–H104": 0.99, "Si105–N112": 1.74}, "stiff_vibrations_per_cm": [1441, 2155, 2242, 3242, 3349], "bonded_neighbours_Å": {"O76": "H104 0.99, Ga65 1.86, In63 2.16", "H104": "O76 0.99", "Si105": "H106 1.48, H107 1.49, O66 1.62, N112 1.74", "N112": "H122 1.02, C109 1.48, Si105 1.74"}, "bader_charges_e": {"O76": -1.3, "H104": 0.62, "Si105": 3.05, "N112": -1.54}, "gap_eV": {"r²SCAN+rVV10": 1.88, "HSE06-D3(BJ)": 3.02}, "band_edges_from_the_vacuum_eV": {"r²SCAN+rVV10": {"highest_filled": -5.68, "lowest_empty": -3.81}, "HSE06-D3(BJ)": {"highest_filled": -6.52, "lowest_empty": -3.49}}, "dipole_e_Å": -0.24}, {"state": "the path's start", "is": "a minimum", "energy_eV": 0.02, "lengths_Å": {"H104–N112": 1.87, "Si105–O76": 3.54, "O76–H104": 0.99, "Si105–N112": 1.74}}, {"state": "intermediate 1", "is": "a minimum", "energy_eV": 0.2, "lengths_Å": {"H104–N112": 1.11, "Si105–O76": 3.46, "O76–H104": 1.48, "Si105–N112": 1.82}}, {"state": "the saddle", "is": "a saddle", "energy_eV": 0.65, "lengths_Å": {"H104–N112": 1.03, "Si105–O76": 2.26, "O76–H104": 2.17, "Si105–N112": 1.9}, "angles_deg": {"O76–H104–N112": 99, "Si105–N112–H104": 105, "H104–O76–Si105": 65, "N112–Si105–O76": 75}, "imaginary_wavenumber_per_cm": 54, "stiff_vibrations_per_cm": [1327, 1348, 1641, 2155, 2261, 3209, 3257], "bonded_neighbours_Å": {"O76": "Ga65 1.80, In63 2.08, Si105 2.26", "H104": "N112 1.03", "Si105": "H106 1.47, H107 1.49, O66 1.65, O76 2.26, N112 1.90", "N112": "H122 1.03, H104 1.03, C109 1.52, Si105 1.90"}, "bader_charges_e": {"O76": -1.31, "H104": 0.48, "Si105": 3.02, "N112": -1.34}, "gap_eV": {"r²SCAN+rVV10": 2.19, "HSE06-D3(BJ)": 3.3}, "dipole_e_Å": -0.25, "other_bonds_since_the_reactants": "Ga51–O68 and Zn75–O100 parted"}, {"state": "the path's end", "is": "a minimum", "energy_eV": 0.58, "lengths_Å": {"H104–N112": 1.02, "Si105–O76": 1.7, "O76–H104": 2.67, "Si105–N112": 2.88}, "stiff_vibrations_per_cm": [1323, 1667, 2110, 2256, 3398, 3491], "bonded_neighbours_Å": {"O76": "Si105 1.70, Ga65 1.84, In63 2.30", "H104": "N112 1.02", "Si105": "H106 1.47, H107 1.50, O66 1.63, O76 1.70", "N112": "H122 1.02, H104 1.02, C109 1.46"}, "bader_charges_e": {"O76": -1.5, "H104": 0.4, "Si105": 3.08, "N112": -1.08}, "gap_eV": {"r²SCAN+rVV10": 1.38, "HSE06-D3(BJ)": 2.38}, "dipole_e_Å": -0.51, "other_bonds_since_the_reactants": "Ga51–O68 and Zn75–O100 parted"}, {"state": "the surface after the step", "is": "a minimum", "lengths_Å": {"Si105–O76": 1.68}, "stiff_vibrations_per_cm": [2158, 2245], "bonded_neighbours_Å": {"O76": "Si105 1.68, Ga65 1.85, In63 2.36", "Si105": "H106 1.48, H107 1.49, O66 1.63, O76 1.68"}, "bader_charges_e": {"O76": -1.5, "Si105": 3.08}, "gap_eV": {"r²SCAN+rVV10": 2.16, "HSE06-D3(BJ)": 3.29}, "band_edges_from_the_vacuum_eV": {"r²SCAN+rVV10": {"highest_filled": -6.5, "lowest_empty": -4.34}, "HSE06-D3(BJ)": {"highest_filled": -7.31, "lowest_empty": -4.02}}, "dipole_e_Å": -0.6, "other_bonds_since_the_reactants": "Ga58–O67 formed, and Ga51–O68 and Zn75–O100 parted"}, {"state": "the leaving gas", "is": "a molecule of C₄H₁₁N", "lengths_Å": {"H104–N112": 1.02}, "stiff_vibrations_per_cm": [1645, 3459, 3539], "bonded_neighbours_Å": {"H104": "N112 1.02", "N112": "H104 1.02, H122 1.02, C109 1.47"}, "bader_charges_e": {"H104": 0.33, "N112": -1.03}, "homo_lumo_gap_eV": {"r²SCAN+rVV10": 5.49, "HSE06-D3(BJ)": 5.94}}]}, "structures": {"about": "Positions in Å of the reacting groups and the atoms that hold them, with the vacuum along +z. The slab is periodic in its plane, so two bonded atoms may be printed a cell apart. The minima and saddles are r²SCAN+rVV10's.", "the path's start": "In63 1.59 2.57 16.12; Ga65 4.71 3.25 14.72; O66 7.40 6.03 17.97; O76 3.66 3.19 16.26; H104 4.22 3.30 17.07; Si105 5.92 5.39 17.86; H106 5.09 5.86 18.99; H107 5.28 5.73 16.55; C108 7.95 2.82 18.93; C109 6.42 2.76 18.90; C110 5.84 3.17 20.25; C111 5.98 1.33 18.56; N112 5.88 3.65 17.84; H113 8.37 2.52 17.97; H114 8.29 3.83 19.15; H115 8.35 2.14 19.70; H116 6.19 4.17 20.54; H117 4.75 3.18 20.22; H118 6.17 2.48 21.03; H119 6.36 1.07 17.56; H120 4.89 1.26 18.54; H121 6.37 0.62 19.28; H122 6.25 3.31 16.95", "the saddle": "In63 2.10 2.81 16.29; Ga65 4.69 3.42 14.62; O66 7.06 5.57 17.65; O76 3.90 3.87 16.17; H104 4.84 2.79 17.80; Si105 5.60 4.97 17.19; H106 4.57 5.53 18.08; H107 5.62 5.39 15.76; C108 8.11 2.87 18.63; C109 6.62 2.68 18.89; C110 6.16 3.46 20.12; C111 6.31 1.19 19.03; N112 5.80 3.16 17.70; H113 8.42 2.40 17.69; H114 8.38 3.92 18.60; H115 8.67 2.38 19.43; H116 6.38 4.52 20.01; H117 5.09 3.33 20.27; H118 6.68 3.09 21.00; H119 6.65 0.64 18.15; H120 5.23 1.02 19.15; H121 6.82 0.79 19.90; H122 6.16 2.70 16.85", "the path's end": "In63 2.09 2.95 16.22; Ga65 4.80 3.43 14.59; O66 6.58 5.39 16.67; O76 4.12 4.02 16.19; H104 4.89 2.36 18.15; Si105 4.98 5.28 16.94; H106 4.61 5.30 18.37; H107 4.38 6.49 16.28; C108 8.13 2.90 18.72; C109 6.75 2.33 19.06; C110 6.24 2.91 20.37; C111 6.83 0.80 19.16; N112 5.82 2.74 18.00; H113 8.50 2.49 17.77; H114 8.07 3.98 18.63; H115 8.86 2.65 19.49; H116 6.20 4.00 20.31; H117 5.24 2.55 20.59; H118 6.89 2.63 21.20; H119 7.13 0.39 18.19; H120 5.86 0.38 19.43; H121 7.56 0.48 19.91; H122 6.14 2.40 17.10"}, "notes_on_the_results": {"doubts": ["O76–H104 parted between the path's start and intermediate 1, where no saddle was located, so the saddles given are those of other parts of the step.", "By the surface after the step, Ga58–O67 formed too. The equation doesn't show that, and the energies include it.", "The step draws O66 and O76, which are to hold Si105, from 5.0 to 2.8 Å apart. Its energies include any strain of that, and may be far lower at a closer pair.", "This path's product lies 1.1 eV above the lowest that was found in r²SCAN+rVV10, so the rise to it is this path's alone, and the step's may be far lower."]}, "run_times": ["search for the lowest product with the learned potential PET-MAD and D3(BJ), 2 runs (122 to 138 atoms): 644 to 932 s each on 16 vCPUs (AMD EPYC).", "first guesses at the step's saddles with the learned potential PET-MAD and D3(BJ), 2 runs (122 to 138 atoms): 724 to 874 s each on 16 vCPUs (AMD EPYC).", "relaxations with a learned potential, and not DFT, 2 runs (106 to 122 atoms): 16 to 67 s each on one shared H100.", "checks of the proposed structures with the learned potential PET-MAD and D3(BJ), 3 runs (122 to 138 atoms): 69 to 150 s each on 8 vCPUs (AMD EPYC, Intel Xeon).", "r²SCAN+rVV10 relaxation in our DFT code, with the learned potential PET-MAD choosing the steps, 9 runs (105 to 122 atoms): 49 to 148 s each on 16 vCPUs (AMD EPYC, Intel Xeon).", "r²SCAN+rVV10 single point in our DFT code, with a search for lower electronic states, 13 runs (105 to 122 atoms): 59 to 205 s each on 16 vCPUs (AMD EPYC, Intel Xeon, Intel Xeon 6975P-C).", "r²SCAN+rVV10 relaxation of a molecule in our DFT code, with the learned potential PET-MAD choosing the steps (33 atoms): 33 s on 16 vCPUs (AMD EPYC).", "r²SCAN+rVV10 single point of a molecule in our DFT code, with a search for lower electronic states (33 atoms): 30 s on 16 vCPUs (AMD EPYC).", "search for the step's paths with the learned potential PET-MAD and D3(BJ) (122 atoms): 6,718 s on 16 vCPUs (AMD EPYC).", "searches for saddles and their ends with a learned potential, and not DFT, 3 runs (122 atoms): 53 to 307 s each on one shared H100.", "turning groups about their bonds, with no energies: 3 s on 4 vCPUs (AMD EPYC).", "r²SCAN+rVV10 search for saddles and their ends in our DFT code, with the learned potential PET-MAD choosing the steps, 2 runs (122 atoms): 214 to 1,978 s each on 16 vCPUs (AMD EPYC, Intel Xeon).", "r²SCAN+rVV10 relaxation of a molecule in our DFT code, with the learned potential PET-MAD choosing the steps, 2 runs (16 atoms): 38 to 45 s each on 8 vCPUs (Intel Xeon).", "r²SCAN+rVV10 single point of a molecule in our DFT code, with a search for lower electronic states, 2 runs (16 atoms): 42 to 44 s each on 8 vCPUs (AMD EPYC, Intel Xeon).", "rev-vdW-DF2 single point in our DFT code, with a search for lower electronic states, 2 runs (106 to 122 atoms): 54 to 66 s each on 16 vCPUs (AMD EPYC, Intel Xeon 6975P-C).", "RPBE single point in our DFT code, with a search for lower electronic states, 2 runs (106 to 122 atoms): 43 to 44 s each on 16 vCPUs (Intel Xeon, Intel Xeon 6975P-C).", "HSE06-D3(BJ) single point in our DFT code, with a search for lower electronic states, 2 runs (106 to 122 atoms): 17 to 19 s each on one H100.", "ωB97M-V single point in our DFT code, with a search for lower electronic states, 2 runs (106 to 122 atoms): 29 to 31 s each on one H100.", "rev-vdW-DF2 single point of a molecule in our DFT code, with a search for lower electronic states (16 atoms): 63 s on 8 vCPUs (Intel Xeon).", "RPBE single point of a molecule in our DFT code, with a search for lower electronic states (16 atoms): 30 s on 8 vCPUs (AMD EPYC).", "HSE06-D3(BJ) single point of a molecule in our DFT code, with a search for lower electronic states (16 atoms): 97 s on 8 vCPUs (AMD EPYC).", "ωB97M-V single point of a molecule in our DFT code, with a search for lower electronic states (16 atoms): 196 s on 8 vCPUs (Intel Xeon).", "rev-vdW-DF2 single points on 3 structures in our DFT code, with a search for lower electronic states (122 atoms): 176 s on 16 vCPUs (AMD EPYC).", "RPBE single points on 3 structures in our DFT code, with a search for lower electronic states (122 atoms): 209 s on 16 vCPUs (Intel Xeon 6975P-C).", "HSE06-D3(BJ) single points on 3 structures in our DFT code, with a search for lower electronic states (122 atoms): 52 s on one H100.", "ωB97M-V single points on 3 structures in our DFT code, with a search for lower electronic states (122 atoms): 84 s on one H100.", "r²SCAN+rVV10 force constants by finite differences in our DFT code, 4 runs (106 to 122 atoms): 360 to 876 s each on 16 vCPUs (AMD EPYC, Intel Xeon).", "r²SCAN+rVV10 force constants by finite differences in our DFT code (16 atoms): 107 s on 8 vCPUs (AMD EPYC)."]}